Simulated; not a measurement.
{"formula": "Ba2NCl", "space_group": "R-3m", "property": "lattice thermal conductivity", "of": {"temperature_K": 600}, "method": {"name": "the phonons' Boltzmann equation with three-phonon, four-phonon and isotope scattering, and wave-like tunnelling between branches, on forces from r²SCAN+rVV10", "program": "The DFT code, phono3py 4.13 and FourPhonon 1.3, with our own scripts for the force constants", "known_error": "In our tests near 300 K, some in PBEsol, crystals that were too anharmonic for this method or had imaginary modes came out at 0.3 to 4 times the measured value."}, "notes": ["The crystal is taken as perfectly ordered, and any mixing of its elements on one kind of site, as in a solid solution, would usually lower the conductivity, and greatly if their masses differ widely.", "Wavevectors q are in the reciprocal axes of the conventional cell.", "The remaining notes are on the crystal's structure and ground state.", "The gap in r²SCAN+rVV10 is typically 20 to 30% too narrow, by our tests."], "caution": "Some of these results are doubtful; see the notes after them.", "structure": {"cell": {"a": 4.075, "c": 22.747}, "sites": [["Ba", "6c", 0, 0, 0.2686], ["N", "3a", 0, 0, 0], ["Cl", "3b", 0, 0, 0.5]], "relaxed_in": "r²SCAN+rVV10", "starting_structure": "a calculated one from the Materials Project"}, "values": {"conductivity_W_per_m_K": null}, "ground_state": {"method": "r²SCAN+rVV10", "program": "dft", "energy_above_hull_meV_per_atom": 0, "magnetic_order": "none"}, "notes_on_the_results": {"notes": ["The conductivity isn't settled, since at 600 K the calculated widths of its phonons are on average 21.2% of their frequencies, counting none as over 100%, and we trust this perturbation theory only up to 8%. Without four-phonon scattering, whose calculated rates are unsure once they are so high, the mean width would be 12.4%. The fitted force constants give no imaginary phonon.", "The solution itself came to 0.90 W/(m K), as a mean over directions. That and the figures below may be far off, and count as no values. In our tests, crystals that were too anharmonic mostly came out at 0.4 to 0.9 times their measured conductivities, but CuI at 4 times. The force constants were fitted to the forces in 108 randomly displaced supercells, with Born charges found by perturbation theory with r²SCAN.", "By direction, the solution came to 1.02 W/(m K) in the plane of a and b, and 0.66 along c.", "The heat capacity is 1.50 MJ/(m³ K). In displacements as large as classical thermal motion's, the cubic forces are 29% of the harmonic ones. The strongest bonds set that figure, which says little of a loosely held atom. Over all the modes, most of which carry little heat, the phonons' widths are on average 21.2% of their frequencies, and would be 12.4% without four-phonon scattering. Four-phonon collisions make 22% of the scattering of those that carry the heat.", "Half of the heat is carried by phonons below 58 cm⁻¹, and nine tenths below 276, in a spectrum that reaches 421. Half is carried by free paths of over 1.8 nm, in modes that hold 5.6% of the heat capacity. Half is carried by phonons that are faster than 1.9 km/s, and half by those that live longer than 1.1 ps. These medians follow whichever modes still carry the heat, so more scattering can raise them.", "By frequency, in steps of 50 cm⁻¹ from zero, the shares of the heat are 44, 30, 8, 2, 3, 4 and 5%, with 3% above 350. By branch, counted from the lowest at each wavevector, the first 6 carry 21, 21, 20, 10, 4 and 1%, and the other 6 together 22%.", "These are the 8 modes with the largest shares of the heat on this mesh of 3,969 wavevectors, each with its number of equivalent wavevectors, its frequency, speed and lifetime, and their joint share: branch 3 at q = (1/21, 0, 0), ×6, 17 cm⁻¹, 3.9 km/s, 11 ps, 2.7%; branch 1 at q = (0, 1/21, 1/3), ×6, 13 cm⁻¹, 2.1 km/s, 33 ps, 2.2%; branch 3 at q = (0, 0, 1/3), ×2, 20 cm⁻¹, 4.1 km/s, 19 ps, 2.1%; branch 2 at q = (1/21, 0, 1/3), ×6, 14 cm⁻¹, 2.2 km/s, 26 ps, 2.0%; branch 1 at q = (1/21, 0, 0), ×6, 9 cm⁻¹, 2.1 km/s, 24 ps, 1.7%; branch 2 at q = (1/21, 0, 0), ×6, 10 cm⁻¹, 2.4 km/s, 17 ps, 1.6%; branch 3 at q = (0, 1/21, 1/3), ×6, 26 cm⁻¹, 3.8 km/s, 5.2 ps, 1.1%; branch 2 at q = (1/21, 1/21, 1/3), ×12, 19 cm⁻¹, 2.3 km/s, 8.2 ps, 1.0%. The modes nearest Γ also stand for the longer waves that the mesh misses, so their shares, and those of the lowest frequencies, depend on the mesh. The four-phonon rates are sampled at random, so the lifetime and share of a mode that is scattered mostly that way can be far off.", "It would be 22% higher without four-phonon scattering, the same with one isotope of each element, and 1% higher by relaxation times. Tunnelling between modes gives 33% of it, or 0.29 W/(m K), which is left out of the shares of the heat above. Our own correction for the longest sound waves, which phono3py's mesh samples poorly, gives 5% of the conductivity. In grains of 100 nm, whose walls scatter every phonon, it is 0.84 W/(m K), or 93% as much. That includes 0.29 W/(m K) of tunnelling, which was calculated again with the walls' scattering added to the modes' widths. Of the heat in those grains, tunnelling aside, half is carried below 65 cm⁻¹ and nine tenths below 285, and the lowest three branches carry 59%. With tunnelling, the conductivity within such a grain is 0.97 W/(m K) along a, 0.97 along b and 0.59 along c. Tunnelling isn't calculated again for the mean values without four-phonon scattering and with one isotope of each element, but is held at 0.29 W/(m K).", "By the fitted force constants, the lowest optical mode at Γ is 67 cm⁻¹, moving the atoms mostly perpendicular to c, with 100% of its kinetic energy on Ba; and the lowest mode of the waves that double the cell, at q = (0, 0, 3/2), is 33 cm⁻¹, moving the atoms mostly perpendicular to c, with 98% of its kinetic energy on Ba. Under 40 cm⁻¹ the fit can be off by tens of cm⁻¹, and can hide a weak instability. A mode can be low because its atoms are heavy, so these shares needn't show which atom is held most loosely.", "At 600 K its phonons are strongly damped. Heat then also shifts their frequencies, which is left out, and can change the value by a third or more.", "A separate calculation of its harmonic spectrum, by frozen waves, found no imaginary mode at its own wavevectors."]}, "run_times": {"this_property": ["Drawing of randomly displaced supercells: 1 s on 4 vCPUs (Intel Xeon).", "r²SCAN+rVV10 single point, 52 runs: from 6 s (28 atoms, 12 k-points) to 21 s (32 atoms, 24 k-points) on 16 vCPUs, summing to 9.3 min.", "r²SCAN+rVV10 single point, 60 runs: from 9 s (16 atoms, 2×2×2 k-mesh) to 26 s (28 atoms, 8 k-points) on 4 vCPUs (AMD EPYC), summing to 17 min.", "r²SCAN DFPT permittivity and Born charges with their ground state (4 atoms, 256 k-points, further k-points of its own for the field's response): 24 s on 4 vCPUs (AMD EPYC).", "phono3py and FourPhonon, phonon Boltzmann transport with three-phonon scattering and randomly sampled four-phonon processes, after a fit of force constants to given forces (4 atoms, 3,969 three-phonon q-points): 4.4 min on 16 vCPUs (AMD EPYC).", "Together these used 4.8 vCPU-hours."]}}